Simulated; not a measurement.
{"formula": "LiPbNpCl6", "space_group": "P-31c", "property": "magnetic ground state among collinear orders", "method": {"name": "r²SCAN+U (U = 1 eV on Np)", "program": "dft", "known_error": "Our tests don't give its error for the magnetic order of a compound of Np or Pu, and it can choose the wrong order, or give one to a crystal that really has none."}, "notes": ["The moments are spins alone, and a site's is that within a sphere whose radius is about 0.4 of its atom's shortest bond.", "The values with spin–orbit coupling rest on a further run, with no atom moved and the spins started along c. All the others leave it out. A small change in an actinide's spin doesn't show that the coupling matters little.", "The moments on neptunium are the spins alone, without the orbital moment, which opposes the spin and is usually as large or larger. The real moments on neptunium, and their order, may be quite different, or they may vanish.", "With spin–orbit coupling a gap in r²SCAN+U is usually too narrow, so it needn't be nearer the real one than the gap without."], "caution": "Some of these results are doubtful; see the notes after them.", "values": {"magnetic_order": "ferromagnetic", "kind_of_order_is_decided_in_this_method": false, "net_moment_μB_per_formula_unit": 4.0, "magnetisation_T": 0.18, "site_moments_μB": {"Np": 3.7}, "with_spin_orbit": {"sizes_of_spin_moments_μB": {"Np": 3.56}, "net_spin_moment_μB_per_formula_unit": 3.87}, "without_it_on_the_same_k_points": {"sizes_of_spin_moments_μB": {"Np": 3.7}, "net_spin_moment_μB_per_formula_unit": 4.0}}, "structure": {"cell": {"a": 6.803, "c": 12.687}, "sites": [["Li", "2c", "1/3", "2/3", 0.25], ["Pb", "2b", 0, 0, 0], ["Np", "2d", "2/3", "1/3", 0.25], ["Cl", "12i", 0.017, 0.361, 0.1299]], "relaxed_in": "r²SCAN+U (U = 1 eV on Np)", "starting_structure": "a calculated one from the Alexandria database"}, "ground_state": {"method": "r²SCAN+U", "program": "dft", "energy_above_hull_meV_per_atom": 59}, "notes_on_the_results": {"notes": ["The lowest orders that were compared lie within 1 meV per magnetic atom of each other, so in this method the crystal would order only below about 10 K, if at all, unless other pairs of spins couple more strongly.", "The magnetic order is undecided, since the lowest states are too close to rank with confidence. One of them has opposed spins and no net moment, and the values are for another.", "This is the lowest state found from six collinear starts. The gap depends on the order: in r²SCAN+U and on the same k-points, another state, with opposed spins and no net moment, has a gap that is 0.06 eV wider.", "The electrons with a U may settle in several states, and this is the lowest that a search found in this cell."]}}